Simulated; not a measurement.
{"formula": "V2P2O7", "space_group": "C2/m", "property": "magnetocrystalline anisotropy and orbital moments", "method": {"name": "r²SCAN with spin–orbit coupling, in the projected form, by second variation", "program": "dft", "known_error": "On insulators with first-row d³ or high-spin d⁵ ions in our tests, it missed the measured anisotropy by up to 0.35 meV per magnetic atom. On eight of those in the DFT code, second variation missed by up to 0.13 meV, which was half of that crystal's measured value, and gave the wrong sign for one with a tiny anisotropy. r²SCAN has no unique form for spins that can tilt. On 60 random magnets with small cells, in the DFT code but with older PAW data and coarser k-meshes, the spin–orbit part in its multicollinear form, which we trust less, differed from the projected form's by a median of 21%, and had the other sign for 6. In the projected form, second variation came within 10% of self-consistent runs for 56 of the 58 of those that had both."}, "notes": ["Spin–orbit coupling is added to the collinear state by second variation. In r²SCAN the spin moments within atomic spheres are V ±2.25 μB. This calculation leaves out the U, so its moments and gap differ from the ground state's. Without spin–orbit coupling, and on a rough k-mesh, the gap is about 2.8 eV.", "The anisotropy is for 0 K, and includes the dipolar energy. We haven't tested the orbital moments against measurements.", "The remaining notes are on the crystal's structure and ground state.", "In our tests on oxides, the gap in r²SCAN with a U missed measured ones by 0.5 eV on average, and was about as often too wide as too narrow.", "r²SCAN+U can choose the wrong magnetic order, or give one to a crystal that really has none."], "caution": "Some of these results are doubtful; see the notes after them.", "structure": {"cell": {"a": 6.56, "b": 8.458, "c": 4.532, "beta": 100.98}, "sites": [["V", "4g", 0, 0.3149, 0], ["P", "4i", 0.2193, 0, 0.4102], ["O", "2c", 0, 0, 0.5], ["O", "4i", 0.3698, 0, 0.711], ["O", "8j", 0.2316, 0.1503, 0.229]], "relaxed_in": "r²SCAN+U (U = 1 eV on V)", "starting_structure": "a calculated one from the Alexandria database"}, "values": {"anisotropy_constant_MJ_per_m3": 0.045, "anisotropy_energy_meV_per_magnetic_atom": 0.017, "easy_axis": "[0.02 0 1]", "hard_axis": "[1 0 0.23]", "direction_is_clear_of_the_known_error": false, "orbital_moments_μB": {"spins along [0.02 0 1]": {"V": -0.029}, "spins along b": {"V": -0.029}}}, "ground_state": {"method": "r²SCAN+U", "program": "dft", "energy_above_hull_meV_per_atom": 23, "magnetic_order": "antiferromagnetic"}, "notes_on_the_results": {"notes": ["In the calculated order, spins are opposed in all of the V–V pairs at 3.13 Å and in all at 3.46 Å. The real crystal's pattern can be another.", "The easiest direction comes out as [0.02 0 1]. Spins along b cost 0.0173 meV per magnetic atom more, and along [1 0 0.23], the hardest, 0.0552. The barrier between the first two is K = 0.045 MJ/m³. K is less than semilocal functionals usually miss by in an insulator, so which direction is easier isn't settled.", "In meV per magnetic atom, the energy along b less that along [0.02 0 1] is made of +0.0056 from spin–orbit coupling in second variation and +0.0118 from the dipolar fields between the atoms (without a sample's shape). Half the change in each element's spin–orbit energy is V +0.0060, P −0.0004, O +0.0000. That splits what two elements cause together equally between them, and would add up to the first part if second order were exact.", "Orbital moments are means over a site's atoms, projected on orthogonalised (Löwdin) atomic orbitals, in second variation, and positive where parallel to the atom's spin.", "The dipolar part is summed over the spin density of the run without spin–orbit coupling. It leaves out each atom's field on itself, taking an atom to be all the points that lie nearest to it. With touching spheres as the atoms, it would be +0.0158 meV per magnetic atom, in place of +0.0118.", "In its projected form, r²SCAN sees the spin density only along the direction that is being tested, so a tilt of the spins away from that direction has no exchange field.", "The finest k-mesh has 360 points, with a smearing of 0.05 eV. The directions are compared by their free energies at that smearing. The PAW data and the cutoff, of 594 eV, are the defaults of the DFT code.", "The remaining notes are on the crystal's structure and ground state.", "Another structure of this formula, one from the Materials Project in space group P2_1/c, lies 7 meV per atom below the crystal."]}, "run_times": {"this_property": ["r²SCAN single point (22 atoms, 45 k-points, spin-polarised): 48 s on 4 vCPUs (Intel Xeon).", "NumPy and SciPy, dipolar sum over the spin density: 26 s on 4 vCPUs (Intel Xeon).", "r²SCAN single point with force-theorem magnetic anisotropy, continued from the converged state (22 atoms, 45 k-points, 360-point k-mesh for the non-self-consistent bands, spin-polarised): 9.7 min on 4 vCPUs (Intel Xeon).", "Together these used 44 vCPU-minutes."]}}